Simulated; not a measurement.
{"material": "amorphous SiO₂", "defect": "interstitial Mg", "method": "These results are calculated by density functional theory, in the hybrid HSE06 unless a key names another functional. The film is modelled by 6 periodic cells, with no surface, which were chosen from 12 for a low energy, a wide gap and few dangling bonds. First the learned potential PET-MAD-S 1.6 quenched them from the melt at about 80 K/ps, with springs to keep hot anions from pairing. r²SCAN then aged each by keeping whichever of over 100 local disturbances lowered it, and r²SCAN+rVV10 relaxed it to zero stress. Plain r²SCAN then relaxed its atoms once more. Each site is a random hollow of a cell. The film only relaxes about the defect, and isn't melted or annealed with it, so an impurity that was there during growth may be bonded otherwise. The search can move the defect by a bond or more, and to another place at each charge. Our plane-wave PAW DFT code relaxed each charge at fixed volume and spin, first in r²SCAN (500 eV) from distorted starts and from the neighbouring charges' structures, and then in HSE06 (450 eV) from the best of those, at the k-point (¼, ¼, ¼), with Γ too for the band edges. Spin–orbit coupling and zero-point motion are left out. Charged cells have Kumagai and Oba's correction, and vertical levels that of Gake et al., both in our own code, with the film's dielectric constants from perturbation theory in r²SCAN, at Γ in one to three of its cells.", "known_error": "In our tests, mostly on vacancies, H and main-group guests in oxides and nitrides, a site's thermodynamic level in HSE06 moved by 0.05 eV in VASP at the same structures (root mean square), by 0.2 in a cell four times as large, and by 0.2 with 60% more starts, which moved a mean of six sites by 0.1. Most hardly moved, and a few by 1 eV or more. Those starts moved HSE06's vertical levels by 0.4 eV, and formation energies in both HSE06 and r²SCAN by 0.2, apart from two sites in Si₃N₄. Where we compared them, HSE06's gaps of such cells lay from about 1.5 eV under measured ones (SiO₂ and AlN) to about 1 over (Nb₂O₅), so whether a level near an edge is in a real film's gap isn't settled.", "check_against_measurements": "In HSE06, eleven vertical levels in amorphous oxides were 0.9 eV from measured absorption, photoemission and detrapping energies (root mean square), which misses our bar of 0.6, though an absorption also has the attraction that these leave out. The error in a change was 1.2 eV, against 2.1 for predicting none. HSE06's thermodynamic levels in two silicate glasses failed against redox potentials in melts: under 80% of pairs were in order, and changes were worse than predicting none. A melt compensates each charge and these cells don't, and the errors follow the defect's charge, by about 1 eV for each unit.", "warnings": ["Some of these results are doubtful; see the notes after them."], "definitions": "A level is the Fermi level at which two relaxed charges are equal in energy, whatever barrier lies between them. A vertical level keeps the atoms of its first charge, and has no attraction between electron and hole. Each method's edges are its own highest filled and lowest empty levels of the same cell with nothing added. They can be tail states, and they and the film's own traps can lie on the miscoordinated atoms that a fast quench leaves. U is the level at which a charge gains an electron less that at which it loses one. It is given only at sites where every carrier is on or beside the defect, and the spin on the Mg changes in both steps with no bond between anions made or broken, so its mean needn't be the difference of the mean levels. A carrier counts as spread if under about half of it lies in a sphere of 15 atoms' volume. So small a cell can't hold a shallow, hydrogen-like state. A state with no unpaired electron is spin-restricted. Each method has its own state of each charge, which is the lowest that it found, except that one with a spread carrier has to be 0.7 eV lower to count, and one with a carrier trapped elsewhere 0.5 eV. Charges that weren't tried can be lower, as the film itself can trap further carriers. A bond is any contact within 0.45 Å of the covalent radii's sum that no third atom bridges at over 80°. Formation energies have the Fermi level at the method's own valence edge, and exchange atoms with hcp Mg. They leave out what the glass itself gained, where undoing the defect shows a gain. If the Mg held all the change, its formal valence would be the charge. An atom's spin or share is that in its Voronoi cell.", "charges_tried": ["+2", "+1", "0"], "site": "2 of 6", "place_angstrom": [10.8, 10.66, 4.11], "the_host_cells_atoms_by_number_of_bonds_in_r2scan": {"O": {"2": 72}, "Si": {"4": 36}}, "structure_before_relaxing_made_from_the_r2scan_host": {"lattice_angstrom": [[11.727, 0.015, -0.007], [0.015, 11.403, 0.171], [-0.007, 0.171, 11.573]], "positions_angstrom": {"O1": [3.82, 2.45, 1.67], "O2": [4.86, 1.62, 11.24], "O3": [5.85, 9.45, 1.54], "O4": [7.17, 10.68, 3.38], "O5": [0.85, 3.22, 7.81], "O6": [8.36, 8.76, 2.03], "O7": [6.43, 3.31, 5.99], "O8": [9.11, 4.17, 11.43], "O9": [11.18, 3.27, 10.03], "O10": [3.22, 9.47, 1.35], "O11": [8.32, 3.77, 4.19], "O12": [1.16, 5.36, 11.24], "O13": [7.91, 1.78, 7.53], "O14": [8.79, 6.46, 0.84], "O15": [11.63, 5.28, 2.88], "O16": [5.78, 6.83, 11.23], "O17": [3.09, 5.37, 9.44], "O18": [7.32, 2.04, 10.7], "O19": [3.64, 5.29, 0.4], "O20": [8.17, 5.28, 6.36], "O21": [9.35, 11.15, 6.89], "O22": [2.46, 0.52, 0.26], "O23": [4.16, 6.84, 4.23], "O24": [1.59, 3.27, 2.78], "O25": [9.71, 1.6, 11.51], "O26": [4.35, 0.02, 2.32], "O27": [10.11, 4.2, 7.78], "O28": [1.82, 3.36, 5.32], "O29": [9.74, 2.1, 5.67], "O30": [3.39, 2.97, 7.4], "O31": [10.5, 1.63, 8.13], "O32": [2.71, 7.66, 7.98], "O33": [7.91, 6.12, 9.99], "O34": [2.26, 5.29, 6.94], "O35": [10.15, 9.5, 11.03], "O36": [11.37, 3.28, 1.02], "O37": [10.45, 6.17, 10.46], "O38": [9.48, 6.71, 3.33], "O39": [6.07, 1.78, 3.05], "O40": [0.41, 8.67, 6.94], "O41": [2.91, 10.07, 10.35], "O42": [8.49, 11.21, 10.05], "O43": [2.39, 10.21, 7.74], "O44": [5.48, 5.63, 2.1], "O45": [10.49, 5.0, 5.21], "O46": [3.56, 0.79, 8.89], "O47": [9.61, 8.83, 5.98], "O48": [8.69, 1.38, 3.32], "O49": [3.83, 4.37, 3.79], "O50": [10.86, 8.05, 1.54], "O51": [5.88, 4.16, 11.47], "O52": [2.65, 8.63, 5.55], "O53": [0.72, 6.24, 8.84], "O54": [0.58, 7.9, 10.9], "O55": [0.8, 9.96, 0.5], "O56": [4.88, 9.89, 8.46], "O57": [7.2, 9.56, 7.13], "O58": [11.51, 7.32, 4.8], "O59": [6.25, 5.4, 4.52], "O60": [7.83, 11.16, 0.94], "O61": [7.63, 8.71, 10.56], "O62": [7.03, 0.81, 5.27], "O63": [10.34, 6.71, 7.13], "O64": [10.8, 2.86, 3.47], "O65": [5.33, 1.24, 7.14], "O66": [3.54, 1.84, 4.09], "O67": [5.32, 2.93, 9.14], "O68": [4.46, 9.29, 3.81], "O69": [5.12, 8.33, 6.26], "O70": [9.31, 9.15, 8.58], "O71": [6.15, 7.63, 8.66], "O72": [2.7, 3.19, 10.94], "Si73": [8.33, 0.85, 11.11], "Si74": [0.28, 6.41, 10.38], "Si75": [0.06, 3.68, 2.53], "Si76": [5.88, 2.74, 10.65], "Si77": [4.47, 9.85, 2.3], "Si78": [10.8, 6.07, 4.03], "Si79": [5.82, 8.86, 7.63], "Si80": [11.47, 8.79, 0.22], "Si81": [9.37, 1.3, 7.03], "Si82": [6.67, 1.8, 6.49], "Si83": [3.46, 10.57, 8.91], "Si84": [10.33, 3.1, 11.4], "Si85": [8.88, 9.63, 10.06], "Si86": [6.84, 7.34, 10.1], "Si87": [11.11, 3.1, 8.43], "Si88": [3.4, 1.83, 0.23], "Si89": [8.82, 9.66, 7.13], "Si90": [2.02, 8.8, 7.04], "Si91": [7.33, 9.98, 1.93], "Si92": [4.92, 5.55, 3.63], "Si93": [2.36, 10.31, 0.25], "Si94": [4.12, 8.26, 4.99], "Si95": [10.93, 7.91, 6.2], "Si96": [4.49, 1.52, 2.82], "Si97": [7.23, 0.81, 3.68], "Si98": [7.3, 4.45, 5.26], "Si99": [9.41, 2.56, 4.17], "Si100": [9.04, 5.75, 11.09], "Si101": [2.69, 3.24, 3.97], "Si102": [2.24, 6.15, 8.3], "Si103": [2.64, 4.81, 10.9], "Si104": [4.38, 2.0, 8.19], "Si105": [9.36, 7.51, 1.93], "Si106": [5.25, 5.38, 0.51], "Si107": [9.77, 5.28, 6.65], "Si108": [2.07, 3.68, 6.87], "Mg109": [10.8, 10.66, 4.11]}}, "gap_in_hse06_ev": 7.51, "gap_in_r2scan_ev": 6.36, "levels": [{"charges": "+2/+1", "above_valence_edge_in_hse06_ev": 4.58, "below_conduction_edge_in_hse06_ev": 2.93, "above_valence_edge_in_r2scan_ev": 3.71}, {"charges": "+1/0", "above_valence_edge_in_hse06_ev": 4.69, "below_conduction_edge_in_hse06_ev": 2.82, "above_valence_edge_in_r2scan_ev": 4.01}], "vertical_levels": [{"from_charge": "+2", "to_charge": "+1", "above_valence_edge_in_hse06_ev": 6.08, "below_conduction_edge_in_hse06_ev": 1.43}, {"from_charge": "+1", "to_charge": "+2", "above_valence_edge_in_hse06_ev": 2.17, "below_conduction_edge_in_hse06_ev": 5.34}, {"from_charge": "+1", "to_charge": "0", "above_valence_edge_in_hse06_ev": 6.23, "below_conduction_edge_in_hse06_ev": 1.28}, {"from_charge": "0", "to_charge": "+1", "above_valence_edge_in_hse06_ev": 3.14, "below_conduction_edge_in_hse06_ev": 4.37}], "u_by_charge_in_hse06_ev": {"+1": 0.11}, "states_in_hse06": [{"charge": "+2", "unpaired_electrons": 0, "lowest_of_the_charges_tried_at_fermi_levels": "below 4.58 eV", "formation_energy_in_r2scan_ev": -6.08, "correction_included_in_hse06_ev": 1.94, "bonds_of_the_added_Mg": "O at 2.04, O at 2.07, O at 2.12, O at 2.18, O at 2.42 Å", "unpaired_electrons_tried_in_either_method": [0], "starts": {"HSE06": 1, "r²SCAN": 11}, "largest_force_ev_per_angstrom": 0.025, "relaxed_positions_of_atoms_that_moved_over_0.15_angstrom": {"O1": [3.63, 2.22, 1.8], "O5": [0.78, 3.36, 7.67], "O21": [9.37, 11.13, 6.74], "O23": [3.9, 6.57, 4.41], "O24": [1.46, 3.17, 2.83], "O26": [4.06, -0.2, 2.69], "O28": [1.93, 3.86, 5.24], "O31": [10.56, 1.61, 7.96], "O32": [2.79, 7.72, 8.1], "O34": [2.26, 5.46, 6.99], "O38": [9.57, 6.84, 3.4], "O39": [5.87, 1.62, 3.1], "O43": [2.5, 10.24, 7.6], "O44": [5.46, 5.78, 2.1], "O48": [8.51, 1.43, 3.26], "O49": [3.8, 4.3, 3.51], "O52": [2.61, 8.31, 5.59], "O57": [7.26, 9.48, 7.01], "O58": [11.74, 7.08, 4.93], "O64": [10.62, 2.9, 3.35], "O66": [3.4, 1.84, 4.25], "O68": [4.45, 8.88, 3.64], "Si96": [4.29, 1.34, 2.98], "Si99": [9.26, 2.59, 4.09], "Si102": [2.28, 6.24, 8.45], "Mg109": [13.71, 6.29, 5.13]}}, {"charge": "+1", "unpaired_electrons": 1, "carriers": "on or beside the defect", "lowest_of_the_charges_tried_at_fermi_levels": "above 4.58 eV and below 4.69 eV", "formation_energy_in_r2scan_ev": -2.37, "correction_included_in_hse06_ev": 0.59, "bonds_of_the_added_Mg": "O at 2.10, O at 2.14 Å", "atoms_with_most_spin": [{"atom": "Mg109", "spin": 0.71}], "other_minima": [{"uncorrected_energy_over_this_in_hse06_ev": 0.18, "unpaired_electrons": 1}], "unpaired_electrons_tried_in_either_method": [1], "starts": {"HSE06": 2, "r²SCAN": 17}, "largest_force_ev_per_angstrom": 0.032, "relaxed_positions_of_atoms_that_moved_over_0.15_angstrom": {"Mg109": [12.84, 8.75, 3.92]}}, {"charge": "0", "unpaired_electrons": 0, "carriers": "on or beside the defect", "lowest_of_the_charges_tried_at_fermi_levels": "above 4.69 eV", "formation_energy_in_r2scan_ev": 1.63, "bonds_of_the_added_Mg": "none", "other_minima": [{"uncorrected_energy_over_this_in_hse06_ev": 0.41, "unpaired_electrons": 0}], "unpaired_electrons_tried_in_either_method": [0, 2], "starts": {"HSE06": 2, "r²SCAN": 27}, "largest_force_ev_per_angstrom": 0.018, "relaxed_positions_of_atoms_that_moved_over_0.15_angstrom": {"Mg109": [12.13, 10.99, 3.91]}}], "notes_on_the_results": {"warnings": ["HSE06 often shares a hole between two O in silica, as at five of our six sites of Al there, where spin resonance finds it on one."]}}